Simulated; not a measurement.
{"material": "amorphous Nb₃₅Si₇Te₅₈ oxide", "nominal_atomic_percent": {"Nb": 11.02, "O": 68.5, "Si": 2.2, "Te": 18.27}, "how_its_cells_were_made": "The learned potential PET-MAD-S 1.6 cooled 6 melts of about 100 atoms (starting temperature 3200 to 3800 K) at 69 to 84 K/ps, with its pressure corrected to DFT's, to 45% of their starting temperature, and then to 300 K in a few ps. VASP, in r²SCAN+rVV10 without spin, then relaxed each glass's atoms and volume at 0 K. Springs kept the hot anions from pairing. So fast a quench leaves more disorder than a real glass has, and the composition may really crystallise or unmix.", "cell": "Number 3 of 6. One cell's values scatter about the glass's.", "atoms_in_the_cell": {"Nb": 12, "O": 70, "Si": 2, "Te": 18}, "structure": {"method": "A learned potential's quench, last relaxed in r²SCAN+rVV10 by our DFT code.", "cubic_cell_side_angstrom": 11.571, "positions_angstrom": {"Nb": [[6.18, 2.08, 7.69], [2.61, 3.29, 10.51], [2.26, 11.42, 9.48], [5.64, 1.01, 10.5], [8.07, 10.34, 11.36], [6.39, 6.89, 6.61], [0.55, 2.19, 4.62], [7.03, 10.59, 3.12], [1.27, 7.63, 5.92], [9.58, 9.25, 6.65], [9.7, 1.0, 6.91], [6.88, 2.67, 2.09]], "O": [[7.23, 0.94, 2.88], [4.38, 2.73, 7.46], [6.46, 1.86, 0.47], [8.6, 1.48, 5.37], [1.56, 2.4, 0.53], [3.73, 6.8, 1.28], [5.35, 10.51, 2.64], [1.83, 6.31, 6.93], [10.36, 5.86, 6.41], [1.82, 1.57, 9.54], [11.28, 8.42, 2.18], [3.98, 11.22, 10.32], [2.71, 7.61, 4.53], [8.2, 1.97, 7.93], [0.07, 6.59, 9.25], [0.23, 4.16, 4.66], [0.88, 9.51, 4.54], [7.68, 8.55, 10.78], [9.02, 3.92, 5.96], [6.88, 10.36, 4.96], [7.1, 8.46, 3.04], [11.14, 8.26, 6.6], [10.02, 10.23, 10.99], [8.34, 10.35, 1.59], [6.59, 3.16, 6.14], [8.24, 10.89, 7.18], [2.95, 11.34, 7.71], [6.29, 2.61, 9.51], [2.73, 9.39, 2.35], [8.63, 3.31, 1.35], [5.32, 8.07, 5.82], [5.0, 2.67, 2.79], [5.89, 0.69, 6.28], [2.26, 2.25, 3.15], [0.68, 10.33, 9.18], [7.63, 3.48, 3.75], [11.05, 5.63, 2.32], [9.75, 9.06, 8.65], [5.94, 0.32, 8.69], [2.8, 8.72, 11.01], [5.01, 5.48, 6.99], [6.24, 7.76, 8.42], [6.0, 4.58, 1.4], [10.64, 10.98, 6.66], [1.14, 6.76, 0.34], [0.17, 0.42, 4.24], [7.83, 5.69, 7.62], [7.33, 6.26, 4.96], [6.25, 10.88, 11.39], [11.04, 2.39, 2.67], [3.05, 4.33, 9.02], [11.08, 2.1, 6.24], [8.03, 8.27, 6.53], [4.08, 2.13, 10.73], [8.1, 0.5, 10.33], [0.13, 6.84, 4.45], [1.86, 10.97, 0.08], [9.97, 4.38, 8.51], [4.0, 3.83, 4.9], [3.48, 10.47, 4.95], [3.32, 4.56, 0.21], [5.23, 7.1, 10.87], [2.12, 9.09, 6.86], [2.13, 2.0, 5.59], [10.37, 1.19, 8.8], [3.51, 0.45, 1.63], [0.69, 4.01, 10.24], [10.32, 1.68, 11.54], [9.66, 9.57, 4.56], [5.25, 6.37, 3.24]], "Si": [[7.91, 2.96, 5.24], [9.19, 4.99, 7.19]], "Te": [[10.53, 3.25, 1.09], [9.11, 2.05, 9.91], [7.12, 6.61, 3.12], [0.87, 6.92, 2.26], [3.63, 10.17, 0.66], [1.94, 10.8, 6.11], [11.07, 9.04, 9.96], [6.4, 10.54, 6.82], [3.53, 4.31, 6.88], [4.27, 5.02, 2.02], [3.91, 8.88, 3.85], [0.33, 4.92, 8.59], [1.67, 0.9, 1.6], [10.44, 5.42, 4.45], [2.96, 6.84, 11.07], [6.84, 6.98, 10.02], [3.9, 2.05, 4.26], [11.07, 10.08, 3.41]]}}, "density": {"method": "The volume that VASP's r²SCAN+rVV10 gave after the learned potential's quench.", "known_error": "It was 4% from the measured density (root mean square) in 45 oxide glasses and dense films.", "g_per_cm3": 4.92}, "thermal_conductivity": {"method": "Calculated by the harmonic theory of Allen and Feldman, in r²SCAN+rVV10 without spin, by our plane-wave PAW DFT code. That relaxed the cell's atoms again at its volume, to 0.003 eV/Å, and found its force constants by perturbation theory, at 500 eV and Γ. They were interpolated to 4×4×4 wavevectors, with the long-ranged forces of the Born charges. A mode's diffusivity sums its couplings to the others by the heat flux, and we gave that sum's delta function a Gaussian's standard deviation of 0.98 meV, which is four spacings of the lower half of the modes. The modes have Bose–Einstein statistics, and the structure is frozen at every temperature. Anharmonicity, the long free paths of sound waves, any electrons' heat and a film's interfaces are left out.", "known_error": "It usually reads low, and it failed its check on films. For about 55 bulk oxide glasses at room temperature, it gave a median 0.8 of the measured value, and 0.65 to 1.1 for eight in ten. About a quarter of those were measured as diffusivities, which we multiplied by our own heat capacities. For 19 oxide and nitride films the median was 0.8 too, but that range was 0.5 to 1.6, and it predicted the changes between one laboratory's films no better than assuming none. In–Zn and In–Ga–Zn oxides read 0.45 to 0.75, and no oxide of Hf or Zr could be checked. Other temperatures are nearly unchecked, and the cold values can be much lower still, as Si₃N₄'s was at 100 K.", "at_300_k_w_per_m_k": 0.613, "along_x_y_and_z_at_300_k_w_per_m_k": [0.563, 0.591, 0.687], "by_temperature_w_per_m_k": {"100 K": 0.334, "150 K": 0.444, "200 K": 0.519, "250 K": 0.574, "300 K": 0.613, "400 K": 0.665, "500 K": 0.695, "600 K": 0.713}}, "dielectric_response": {"method": "Perturbation theory in r²SCAN+rVV10 by our DFT code, on a shifted 2×2×2 mesh, with the ions' part from the harmonic modes at Γ. One soft mode can dominate that part in a cell.", "known_error": "These weren't themselves checked against measurements. In 356 oxide cells both constants were a median 2% above those of a method in VASP, whose static constant erred by about 25% against measured oxides. That one was 1.6 to 1.8 times too high for five of nine films with much La or Zr, and only 0.4 to 0.6 of the four highest measured constants, those of Nb₂O₅, SrTa₂O₆, LaLuO₃ and a bismuth borate.", "electronic_dielectric_constant": 4.49, "static_dielectric_constant": 28.1, "mean_born_charges_e": {"Nb": 6.49, "O": -2.37, "Si": 3.71, "Te": 4.46}}, "run_times": ["r²SCAN+rVV10 relaxation, perturbation theory with a field and Allen–Feldman sums in our DFT code (102 atoms): 684 s on 16 vCPUs (AMD EPYC)."]}